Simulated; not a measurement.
{"formula": "KBaBiO4", "space_group": "I4mm", "property": "Bader charges", "method": {"name": "r²SCAN, with Bader's analysis of the density", "program": "our DFT code", "known_error": "In our tests on over 100 crystals, our DFT code's and VASP's mean charges of an element differed by 0.01 e in the median, and by about 0.3 e at most, in perchlorates, where our DFT code's match a calculation with all the electrons."}, "notes": ["Sites are numbered by element in the order of the structure's list, and are given only where an element's atoms differ by 0.05 e or more.", "A Bader charge is not an oxidation state: in a salt it's usually smaller, and in an alloy it also counts how the atoms share the space.", "Our own script averages the atoms' charges, and gives any maximum of the density on a bond between two like atoms of a non-metal or metalloid to those atoms.", "The values leave out spin–orbit coupling.", "The remaining notes are on the crystal's structure and ground state.", "The gap in r²SCAN is typically 20 to 30% too narrow, by our tests."], "values": {"mean_charges_e": {"K": 0.84, "Ba": 1.59, "Bi": 2.57, "O": -1.25}, "charges_of_unlike_sites_e": {"O1": -1.22, "O2": -1.23, "O3": -1.28}, "mean_basin_volumes_Å3": {"K": 19.1, "Ba": 25.1, "Bi": 12.3, "O": 15.9}}, "structure": {"cell": {"a": 4.254, "c": 13.274}, "sites": [["K", "2a", 0, 0, 0], ["Ba", "2a", 0, 0, 0.2975], ["Bi", "2a", 0, 0, 0.643], ["O", "2a", 0, 0, 0.4907], ["O", "2a", 0, 0, 0.7991], ["O", "4b", 0, 0.5, 0.1553]], "relaxed_in": "r²SCAN", "starting_structure": "a calculated one from the Alexandria database"}, "ground_state": {"method": "r²SCAN", "program": "our DFT code", "energy_above_hull_meV_per_atom": 0, "magnetic_order": "none"}, "run_times": {"this_property": ["Our DFT code, r²SCAN single point with Bader charges (7 atoms, 288 k-points): 23 s on 4 vCPUs (Intel Xeon)."]}}